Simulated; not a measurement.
{"material": "amorphous SiO₂/largely crystalline HfO₂ with an oxide layer of 75% P and 25% Ba", "family": "dipole layers between amorphous silica and largely crystalline hafnia", "design": {"dopant": "P", "codopant": "Ba", "share": 25}, "added_cations_1e14_per_cm2": {"Ba": 1.81, "P": 5.44}, "method": "Learned potentials made this structure. NEP89 quenched the two films, and PET-MAD relaxed them, and then, with every mass set to 25 u, melted the middle of the stack at 5000 K, held it at 3200 K for 4.5 ps, cooled it to 1400 K in 9 ps and then to 100 K, and relaxed it. r²SCAN at 500 eV (PAW, Γ point, dipole correction) then relaxed it for up to 12 steps, towards 0.12 eV/Å. Atoms tagged 0 stayed where the potentials put them, and those tagged 2 moved as one body. The undoped stacks' and crystalline oxides' values were calculated beforehand in the DFT code, with the same PAW files. A threshold shift is the vacuum step of a blank, which is the same stack with a layer of HfO₂, less this stack's. In trials with P alone, no chain of bonds joined the silica to the hafnia in 3 of 16 cells. The shift of such a cell is that of two separate faces with the oxide between them, and not of a bonded gate stack.", "check_against_measurements": "This method missed its check: for six elements, differences between mean shifts were 0.32 V off, where 0.25 was allowed and predicting no change gives 0.44. That supports a large change's direction, and not its size. The other quantities are unchecked. No measured shift was compared for Ba. No measured shift was compared for P.", "limits": "There is no silicon channel, gate metal or fixed charge, and the layer was put at the interface by hand. The potentials have no explicit long-range electrostatics. PET-MAD's energies favour large dipoles more than r²SCAN's do, so it probably exaggerates differences between layers. The slab's free faces can set its gap. The melt's height is fixed by an assumed volume for each oxide, which the added thickness mostly repeats.", "note": "This is one small glass. Its step scatters from glass to glass by 0.6 to 1.2 V, depending on the layer, so only the mean of many is a prediction. A state's shares are as the DFT code divides it among the atoms, and another division would give other shares.", "zero_of_the_shifts": "The blank only adds HfO₂ to HfO₂, which should shift nothing, yet its vacuum step lies 0.26 ± 0.05 V from that of the stack with no layer, for an unknown cause. So the zero of these shifts is unsure by about that much, and those from the blank were mostly more negative than the measured ones.", "threshold_shift_of_all_cells_V": {"mean": -0.817, "standard_error": 0.097, "cells": 127, "mean_from_the_stack_with_no_layer": -0.553}, "r2SCAN": {"vacuum_step_hafnia_less_silica_eV": -1.478, "slab_gap_eV": 4.247, "highest_filled_state_shares": {"O": 0.95, "Si": 0.0, "Hf": 0.0, "P": 0.03, "Ba": 0.02}, "lowest_empty_state_shares": {"O": 0.39, "Si": 0.0, "Hf": 0.61, "P": 0.0, "Ba": 0.0}, "threshold_shift_V": 0.562, "largest_force_left_eV_per_angstrom": 0.083, "dopants": {"Ba": {"effective_coordination_number": 5.82, "oxygen_bond_angstrom": 2.727, "share_of_its_oxygens_on_Si": 0.0, "share_of_its_oxygens_on_Hf": 0.69}, "P": {"effective_coordination_number": 3.9, "oxygen_bond_angstrom": 1.539, "share_of_its_oxygens_on_Si": 0.05, "share_of_its_oxygens_on_Hf": 0.68}}, "Si_O_Si_bridges": 47, "oxygens_on_one_Si": 2, "O_O_bonds": 0}, "structure_from_the_learned_potentials": {"cell_angstrom": [10.5, 10.5, 31.0], "elements": "O O O O O O O O O O Si O O Si O Si O Si Si Si O O Si O Si Si O O O O O O O O O Si Si Si Si O O O O Si Si Si Si O O O O O O Si O Si Si Si O Si Si O O O Si O O O O O O O O O Hf O O Hf O O O O Hf Hf O Hf Hf O O O O O O O Hf Hf Hf O O O Hf O O O O Hf O O O O O Hf Hf O O O O Hf O O O Hf Hf O O Hf Hf O O O Hf O Hf O O Hf Hf O Hf O Hf O O O O P O O P O Ba O O O O O O Ba O P O P O O P O P O O", "tags": "1111110101100110011011001100011111101000000011001010110101000101010000002122121222221111211211111221122111122212122222112121221122222111112122111111111111111111111111111", "positions_angstrom": [[1.95, 5.589, 12.651], [4.43, 6.621, 13.122], [9.304, 10.098, 11.096], [1.262, 0.423, 10.326], [10.268, 4.955, 11.222], [0.3, 3.705, 13.512], [4.453, 9.65, 7.124], [9.931, 0.821, 13.398], [8.537, 1.467, 6.675], [8.67, 6.948, 11.178], [3.561, 5.508, 12.281], [7.376, 3.233, 5.362], [0.946, 4.693, 7.364], [3.678, 2.483, 12.773], [5.763, 10.47, 10.857], [6.876, 3.673, 9.286], [5.668, 2.308, 6.887], [5.837, 0.101, 12.465], [1.33, 2.028, 10.629], [7.638, 4.477, 6.403], [7.656, 4.62, 10.358], [6.951, 2.124, 9.807], [7.037, 1.801, 6.147], [3.736, 7.984, 9.183], [9.921, 2.416, 12.997], [10.34, 10.266, 9.885], [4.227, 7.091, 6.776], [0.634, 2.072, 6.955], [2.06, 8.692, 7.257], [9.143, 8.728, 13.239], [4.167, 4.028, 12.568], [3.814, 5.853, 10.696], [7.411, 0.246, 12.868], [10.418, 2.344, 11.43], [9.818, 6.215, 13.425], [10.15, 5.696, 7.388], [8.674, 7.236, 12.791], [1.544, 3.213, 7.693], [5.978, 0.838, 9.534], [6.539, 0.26, 5.77], [0.088, 8.867, 9.09], [5.784, 6.479, 8.753], [7.687, 3.846, 7.901], [4.573, 2.698, 8.013], [5.647, 7.623, 12.686], [4.746, 6.952, 9.926], [0.469, 8.68, 7.508], [9.09, 5.178, 6.262], [5.676, 7.618, 11.063], [5.279, 3.87, 8.928], [5.361, 9.178, 13.135], [10.352, 9.984, 6.732], [2.632, 2.218, 11.561], [8.942, 10.232, 12.671], [9.738, 0.863, 8.862], [0.373, 5.146, 12.724], [5.798, 6.813, 7.145], [9.008, 5.564, 10.388], [4.536, 1.378, 8.969], [9.944, 0.983, 7.262], [3.575, 8.362, 7.594], [7.103, 7.12, 13.247], [6.461, 5.6, 6.316], [2.905, 2.396, 14.172], [6.073, 9.755, 6.987], [4.915, 1.398, 12.83], [9.519, 5.755, 8.881], [6.605, 8.215, 6.835], [3.15, 3.108, 7.352], [6.627, 10.364, 8.403], [1.504, 2.949, 9.281], [10.481, 7.232, 6.99], [4.689, 1.328, 23.82], [6.342, 3.237, 17.681], [1.187, 8.049, 25.21], [1.184, 9.303, 23.627], [6.46, 7.892, 21.864], [6.436, 5.465, 24.11], [1.74, 0.916, 16.38], [1.189, 6.578, 23.822], [6.435, 4.09, 25.58], [8.183, 9.305, 23.627], [9.937, 5.466, 24.11], [4.689, 2.798, 25.212], [4.016, 4.253, 16.296], [1.17, 4.32, 21.459], [8.128, 8.994, 21.447], [9.891, 5.032, 22.068], [8.186, 6.58, 23.82], [7.693, 8.176, 19.681], [4.888, 10.318, 19.915], [1.19, 4.052, 23.63], [6.447, 5.209, 21.983], [4.699, 1.596, 16.552], [2.881, 2.622, 16.084], [3.188, 6.503, 20.227], [0.927, 8.146, 21.724], [2.939, 1.65, 25.638], [2.936, 4.091, 25.588], [8.61, 0.745, 20.051], [6.427, 1.124, 20.123], [9.932, 1.651, 25.637], [2.939, 6.901, 25.638], [3.099, 5.184, 21.948], [6.678, 2.686, 21.395], [6.58, 6.576, 20.175], [2.687, 2.858, 21.289], [6.436, 9.341, 25.585], [8.187, 1.333, 23.811], [4.687, 6.58, 23.818], [4.854, 5.074, 20.008], [9.934, 0.215, 24.111], [4.68, 3.714, 21.499], [6.436, 6.899, 25.637], [9.937, 6.901, 25.636], [4.693, 9.304, 23.625], [4.684, 4.053, 23.629], [2.936, 0.215, 24.11], [1.217, 6.316, 20.829], [9.565, 7.778, 22.0], [1.186, 1.328, 23.827], [4.724, 9.08, 21.523], [4.688, 8.049, 25.21], [3.015, 7.943, 21.702], [2.937, 9.342, 25.579], [8.187, 2.799, 25.206], [2.976, 1.136, 20.131], [4.738, 2.28, 19.998], [8.187, 4.057, 23.624], [6.441, 1.648, 25.634], [8.186, 8.05, 25.211], [9.935, 4.093, 25.581], [6.439, 0.213, 24.109], [9.763, 2.562, 21.373], [3.15, 0.1, 21.873], [4.956, 4.7, 17.91], [8.166, 4.077, 21.517], [4.806, 7.681, 19.938], [1.187, 2.801, 25.214], [6.538, 10.479, 21.852], [2.938, 5.463, 24.114], [9.932, 9.342, 25.582], [6.062, 6.286, 17.971], [2.659, 2.633, 18.421], [6.972, 1.944, 15.574], [0.916, 8.137, 18.533], [0.758, 1.069, 20.084], [2.822, 10.461, 18.433], [2.191, 10.136, 17.058], [1.322, 3.938, 16.898], [5.187, 8.922, 17.616], [0.565, 8.845, 19.875], [2.382, 7.683, 18.685], [6.645, 0.831, 17.916], [0.716, 4.01, 19.404], [2.829, 5.082, 18.619], [9.908, 0.026, 21.934], [8.941, 5.219, 17.362], [9.249, 2.973, 15.955], [1.81, 3.924, 18.342], [7.954, 5.088, 19.839], [8.051, 3.158, 15.084], [7.335, 4.457, 15.215], [3.114, 9.286, 16.244], [6.15, 1.897, 16.92], [10.456, 7.099, 18.092], [9.93, 1.125, 20.801], [0.875, 9.298, 17.433], [8.384, 2.821, 13.556]]}, "structure_after_r2SCAN": {"cell_angstrom": [10.5, 10.5, 31.0], "elements": "O O O O O O O O O O Si O O Si O Si O Si Si Si O O Si O Si Si O O O O O O O O O Si Si Si Si O O O O Si Si Si Si O O O O O O Si O Si Si Si O Si Si O O O Si O O O O O O O O O Hf O O Hf O O O O Hf Hf O Hf Hf O O O O O O O Hf Hf Hf O O O Hf O O O O Hf O O O O O Hf Hf O O O O Hf O O O Hf Hf O O Hf Hf O O O Hf O Hf O O Hf Hf O Hf O Hf O O O O P O O P O Ba O O O O O O Ba O P O P O O P O P O O", "tags": "1111110101100110011011001100011111101000000011001010110101000101010000002122121222221111211211111221122111122212122222112121221122222111112122111111111111111111111111111", "positions_angstrom": [[1.984, 5.592, 12.632], [4.458, 6.635, 13.124], [9.356, 10.108, 11.106], [1.306, 0.405, 10.284], [10.269, 4.948, 11.226], [0.358, 3.719, 13.503], [4.453, 9.65, 7.124], [9.973, 0.835, 13.404], [8.537, 1.467, 6.675], [8.684, 6.947, 11.181], [3.595, 5.521, 12.272], [7.376, 3.233, 5.362], [0.946, 4.693, 7.364], [3.755, 2.49, 12.686], [5.785, 10.455, 10.847], [6.876, 3.673, 9.286], [5.668, 2.308, 6.887], [5.887, 0.107, 12.448], [1.408, 2.002, 10.601], [7.638, 4.477, 6.403], [7.657, 4.625, 10.357], [6.95, 2.124, 9.806], [7.037, 1.801, 6.147], [3.736, 7.984, 9.183], [9.997, 2.422, 12.972], [10.365, 10.271, 9.875], [4.227, 7.091, 6.776], [0.634, 2.072, 6.955], [2.06, 8.692, 7.257], [9.174, 8.733, 13.241], [4.223, 4.045, 12.528], [3.832, 5.869, 10.693], [7.456, 0.247, 12.852], [10.529, 2.333, 11.43], [9.854, 6.226, 13.422], [10.15, 5.696, 7.388], [8.704, 7.243, 12.788], [1.544, 3.213, 7.693], [5.978, 0.838, 9.534], [6.539, 0.26, 5.77], [0.088, 8.867, 9.09], [5.784, 6.479, 8.753], [7.687, 3.846, 7.901], [4.573, 2.698, 8.013], [5.675, 7.633, 12.675], [4.758, 6.965, 9.924], [0.469, 8.68, 7.508], [9.09, 5.178, 6.262], [5.702, 7.623, 11.055], [5.279, 3.87, 8.928], [5.398, 9.19, 13.122], [10.352, 9.984, 6.732], [2.762, 2.195, 11.446], [8.99, 10.242, 12.676], [9.738, 0.863, 8.862], [0.406, 5.156, 12.711], [5.798, 6.813, 7.145], [9.012, 5.56, 10.389], [4.536, 1.378, 8.969], [9.944, 0.983, 7.262], [3.575, 8.362, 7.594], [7.13, 7.139, 13.256], [6.461, 5.6, 6.316], [2.912, 2.384, 14.038], [6.073, 9.755, 6.987], [5.001, 1.428, 12.803], [9.519, 5.755, 8.881], [6.605, 8.215, 6.835], [3.15, 3.108, 7.352], [6.627, 10.364, 8.403], [1.504, 2.949, 9.281], [10.481, 7.232, 6.99], [4.876, 1.389, 23.608], [6.441, 3.264, 17.525], [1.374, 8.11, 24.998], [1.371, 9.364, 23.414], [6.66, 7.951, 21.656], [6.622, 5.526, 23.897], [1.83, 0.977, 16.234], [1.376, 6.638, 23.61], [6.622, 4.151, 25.367], [8.37, 9.366, 23.415], [10.123, 5.527, 23.897], [4.875, 2.858, 24.999], [4.146, 4.292, 16.092], [1.345, 4.384, 21.257], [8.324, 9.059, 21.234], [10.069, 5.094, 21.855], [8.373, 6.641, 23.607], [7.907, 8.219, 19.48], [5.075, 10.354, 19.702], [1.376, 4.113, 23.418], [6.638, 5.277, 21.767], [4.782, 1.639, 16.397], [2.98, 2.683, 15.929], [3.384, 6.561, 20.028], [1.119, 8.188, 21.531], [3.125, 1.711, 25.425], [3.123, 4.152, 25.376], [8.777, 0.793, 19.832], [6.59, 1.175, 19.909], [10.118, 1.712, 25.425], [3.125, 6.962, 25.425], [3.292, 5.24, 21.739], [6.854, 2.76, 21.148], [6.778, 6.636, 19.964], [2.851, 2.923, 21.081], [6.623, 9.402, 25.373], [8.374, 1.394, 23.599], [4.873, 6.641, 23.606], [5.038, 5.115, 19.793], [10.121, 0.276, 23.898], [4.862, 3.768, 21.285], [6.622, 6.96, 25.424], [10.123, 6.962, 25.423], [4.879, 9.365, 23.412], [4.87, 4.114, 23.416], [3.123, 0.276, 23.897], [1.411, 6.372, 20.636], [9.756, 7.855, 21.816], [1.372, 1.389, 23.614], [4.92, 9.132, 21.311], [4.875, 8.11, 24.997], [3.208, 8.0, 21.498], [3.124, 9.403, 25.366], [8.373, 2.86, 24.994], [3.13, 1.186, 19.935], [4.886, 2.312, 19.814], [8.373, 4.118, 23.412], [6.628, 1.709, 25.422], [8.372, 8.111, 24.998], [10.122, 4.154, 25.369], [6.626, 0.274, 23.897], [9.921, 2.619, 21.148], [3.326, 0.156, 21.665], [5.104, 4.776, 17.694], [8.348, 4.14, 21.302], [5.001, 7.73, 19.739], [1.373, 2.862, 25.002], [6.715, 10.545, 21.644], [3.124, 5.524, 23.902], [10.118, 9.403, 25.37], [6.215, 6.345, 17.757], [2.79, 2.698, 18.237], [7.011, 2.01, 15.382], [1.108, 8.17, 18.334], [0.918, 1.13, 19.858], [2.986, 10.509, 18.24], [2.34, 10.2, 16.869], [1.438, 4.016, 16.729], [5.34, 8.947, 17.386], [0.754, 8.875, 19.674], [2.582, 7.734, 18.484], [6.77, 0.862, 17.704], [0.857, 4.079, 19.215], [2.98, 5.135, 18.436], [10.088, 0.1, 21.719], [9.166, 5.223, 17.166], [9.313, 2.926, 15.802], [1.952, 3.992, 18.164], [8.139, 5.136, 19.614], [8.121, 3.183, 14.944], [7.468, 4.51, 15.098], [3.268, 9.393, 16.023], [6.234, 1.937, 16.75], [10.67, 7.11, 17.9], [10.093, 1.186, 20.577], [1.049, 9.324, 17.234], [8.44, 2.867, 13.413]]}, "run_times": ["melt and quench of 2 cells with the learned potential PET-MAD, 64 runs (169 atoms): 2,009 to 7,471 s each on 4 vCPUs (AMD EPYC, Intel Xeon).", "r²SCAN relaxation, 128 runs (169 atoms): 152 to 1,384 s each on 16 vCPUs (AMD EPYC, Intel Xeon).", "HSE06 single point, 4 runs (169 atoms): 619 to 763 s each on 16 vCPUs (AMD EPYC)."]}